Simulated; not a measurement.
{"formula": "Na4CeNp3S8", "space_group": "R-3m", "property": "Bader charges", "method": {"name": "r²SCAN, with Bader's analysis of the density", "program": "our DFT code", "known_error": "In our tests on over 100 crystals, our DFT code's and VASP's mean charges of an element differed by 0.01 e in the median, and by about 0.3 e at most, in perchlorates, where our DFT code's match a calculation with all the electrons."}, "notes": ["A Bader charge is not an oxidation state: in a salt it's usually smaller, and in an alloy it also counts how the atoms share the space.", "Our own script averages the atoms' charges, and gives any maximum of the density on a bond between two like atoms of a non-metal or metalloid to those atoms.", "The values leave out spin–orbit coupling.", "The remaining notes are on the crystal's structure and ground state.", "r²SCAN leaves the 4f electron of trivalent Ce at the Fermi level, which can make an insulator a metal. A partly filled 4f shell has several states in r²SCAN, and a calculation can end in one that is up to 0.1 eV per atom above the lowest.", "A partly filled 5f shell has several states in r²SCAN, and a calculation can end in one that is up to 0.1 eV per atom above the lowest, with another gap and another ranking of the magnetic orders.", "The ground state's moments on neptunium are the spins alone, without the orbital moments that spin–orbit coupling brings. The real moments on neptunium, and their order, may be quite different, or they may vanish.", "r²SCAN puts the filled 5f levels of neptunium too high and the empty ones too low, so the real gap may be much wider than r²SCAN's.", "With spin–orbit coupling a gap in r²SCAN is usually too narrow, so it needn't be nearer the real one than the gap without.", "r²SCAN can choose the wrong magnetic order, or give one to a crystal that really has none."], "values": {"mean_charges_e": {"Na": 0.87, "Ce": 1.85, "Np": 1.88, "S": -1.37}, "mean_basin_volumes_Å3": {"Na": 9.6, "Ce": 20.2, "Np": 21.1, "S": 33.3}}, "structure": {"cell": {"a": 8.243, "c": 19.806}, "sites": [["Na", "3a", 0, 0, 0], ["Na", "9e", 0.5, 0, 0], ["Ce", "3b", 0, 0, 0.5], ["Np", "9d", 0.5, 0, 0.5], ["S", "6c", 0, 0, 0.2437], ["S", "18h", 0.1651, 0.8349, 0.0888]], "relaxed_in": "r²SCAN", "starting_structure": "a calculated one from the Alexandria database"}, "ground_state": {"method": "r²SCAN", "program": "our DFT code", "energy_above_hull_meV_per_atom": 0, "magnetic_order": "ferromagnetic"}, "run_times": {"this_property": ["Our DFT code, r²SCAN single point with Bader charges (16 atoms, 8×8×8 k-mesh, spin-polarised): 11 min on 16 vCPUs (Intel Xeon)."]}}